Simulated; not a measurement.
{"formula": "Dy3Ni6Al2", "space_group": "Im-3m", "property": "vacancy", "of": {"defect": "Al vacancy", "charge": 0}, "method": {"name": "r²SCAN supercell, relaxed in a fixed cell", "program": "our DFT code", "known_error": "In 25 pure metals the vacancy's energy was 0.3 eV from the measured one on average and up to 1.1 eV off; no alloy or metallic compound was checked, and of magnetic compounds only two oxides, whose O vacancies were 0.3 and 0.9 eV too high."}, "notes": ["It is in a supercell of 88 atoms that repeats every 12.5 Å.", "The 4f electrons of Dy are held in the core, so their moments are left out, and their number can't change beside a vacancy.", "In the compound the chemical potential of Al is at most its element's, and wherever it is lower, the vacancy costs less by as much.", "The remaining notes are on the crystal's structure and ground state.", "Dy is calculated as trivalent, with its 4f electrons held in the core, so their moment and levels are left out. Its PAW file is pslibrary's, regenerated with an added f projector that was set by agreement with VASP."], "caution": "Some of these results are doubtful; see the notes after them.", "structure": {"cell": {"a": 8.849}, "sites": [["Dy", "12e", 0.2942, 0, 0], ["Ni", "24h", 0, 0.334, 0.334], ["Al", "8c", 0.25, 0.25, 0.25]], "relaxed_in": "r²SCAN", "starting_structure": "a measured one from the Crystallography Open Database"}, "values": {"formation_energy_with_its_atom_put_in_its_element_eV": 2.59, "the_same_with_no_atom_moved_eV": 2.7, "element_as": "fcc Al (space group Fm-3m)", "change_of_net_moment_without_4f_moments_muB": 0.0}, "ground_state": {"method": "r²SCAN", "program": "our DFT code", "energy_above_hull_meV_per_atom": 0, "magnetic_order_without_4f_moments": "none"}, "notes_on_the_results": {"notes": ["The energy with no atom moved is rough, since it adds the gain by relaxing as found on the relaxation's coarser k-points.", "Relaxing moves the nearest atoms: 6 Ni by 0.01 Å inwards.", "The final run's finer k-points raised the vacancy's energy by 0.11 eV, which is included. A learned potential (PET-OMat) gave DFT its first guess, and found no other low minimum by pushing the atoms around this vacancy."]}, "run_times": {"this_property": ["The learned potential PET-OMat, relaxations of a supercell with a vacancy (87 atoms, 1 defect position): 38 s on 16 vCPUs (Intel Xeon).", "Our DFT code, r²SCAN relaxation in a fixed cell, 2 runs (16 k-points): 17 s (87 atoms, 3 steps) and 34 s (88 atoms, 5 steps) on 16 vCPUs.", "Our DFT code, r²SCAN single point, 5 runs: from 9 s (22 atoms, 500 k-points) to 2.5 min (87 atoms, 16 k-points, spin-polarised) on 16 vCPUs, summing to 4.7 min.", "Our DFT code, r²SCAN single point (22 atoms, 4×4×4 k-mesh): 7 s on 4 vCPUs (AMD EPYC).", "Together these used 99 vCPU-minutes.", "Its runs, timed or not, include those on the perfect crystal, but not any shared ones behind its element's energy."]}}